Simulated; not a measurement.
{"formula": "La2CoPt3Si4", "space_group": "P-4m2", "property": "magnetic moments under pressure", "method": {"name": "r²SCAN, from cells of slightly less and more volume with the shape and atoms relaxed, at 0 K", "program": "dft", "known_error": "In our tests of r²SCAN on three strongly magnetic metals, the net moment's fall with pressure was within 12% of the measured one in two of them, but three times too small in YFe₂, and in 29 crystals whose d ln m/d ln V was 1 or more, another meta-GGA found no magnetic order in half, and typically differed by a factor of two in the rest."}, "notes": ["The values leave out spin–orbit coupling.", "The remaining notes are on the crystal's structure and ground state.", "r²SCAN can give a metal moments that are too large, or that the real one lacks, and can choose the wrong order."], "values": {"log_moment_slope_with_log_volume": 1.39, "hydrostatic_bulk_modulus_GPa": 143}, "structure": {"cell": {"a": 4.243, "c": 9.922}, "sites": [["La", "2g", 0, 0.5, 0.2509], ["Co", "1a", 0, 0, 0], ["Pt", "1b", 0.5, 0.5, 0], ["Pt", "2g", 0, 0.5, 0.6225], ["Si", "1c", 0.5, 0.5, 0.5], ["Si", "1d", 0, 0, 0.5], ["Si", "2g", 0, 0.5, 0.8769]], "relaxed_in": "r²SCAN", "starting_structure": "a calculated one from the Alexandria database"}, "ground_state": {"method": "r²SCAN", "program": "dft", "energy_above_hull_meV_per_atom": 0, "magnetic_order": "antiferromagnetic"}, "notes_on_the_results": {"notes": ["With 2% less and more volume (steps of 0.02 in ln V), and the shape and atoms relaxed, in the same magnetic order, the pressure changes by +2.99 and −2.71 GPa, which is a bulk modulus of 143 GPa. Each 1% of volume changes a by 0.35% and c by 0.30%.", "The integral of the spin density's size, which is 0.20 μB per atom, changes by −2.86% when squeezed and by +2.69% when stretched, so d ln m/d ln V is 1.39."]}, "run_times": {"this_property": ["r²SCAN relaxation in a fixed cell, 5 runs (20 atoms, 256 k-points, spin-polarised): from 43 s (1 step) to 1.9 min (4 steps) on 16 vCPUs (AMD EPYC), summing to 6.3 min."]}}